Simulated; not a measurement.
{"formula": "ScAlN2", "space_group": "Pmc2_1", "property": "surface energy and band edges", "of": {"face": "(0 0 1)", "terminations": ["N, with N at 0.18 Å and Sc at 0.50 Å beneath it as cut", "Al, with Sc at 0.09 Å beneath it as cut"]}, "method": {"name": "r²SCAN on a slab", "program": "dft"}, "notes": ["The cut breaks 10.2 Sc–N (2.16 to 2.79 Å) and 5.1 Al–N (1.88 Å) bonds per nm², for the two new faces together.", "The slab's two sides differ, so its energy and stress are their means, and any pair of numbers is in the order of the terminations.", "The slab is bare and stoichiometric. A learned potential (PET-OMat) chose its cut.", "The remaining notes are on the crystal's structure and ground state.", "The gap in r²SCAN is typically 20 to 30% too narrow, by our tests."], "caution": "Some of these results are doubtful; see the notes after them.", "values": {"mean_surface_energy_J_per_m2": null, "ionisation_energy_eV": null, "electron_affinity_eV": null}, "structure": {"cell": {"a": 3.323, "b": 5.904, "c": 4.952}, "sites": [["Sc", "2a", 0, 0.1755, 0], ["Al", "2b", 0.5, 0.3403, 0.4814], ["N", "2a", 0, 0.1831, 0.5643], ["N", "2b", 0.5, 0.3594, 0.1015]], "relaxed_in": "r²SCAN", "starting_structure": "an ordered model of a disordered alloy, made by putting other elements into a structure from the Materials Project or the Crystallography Open Database and relaxing it with the learned potential PET-OMat", "slab": {"atoms": 40, "thickness_A": 24.8, "surface_cell": {"a": 3.32, "b": 5.9, "gamma": 90.0}}}, "ground_state": {"method": "r²SCAN", "program": "dft", "energy_above_hull_meV_per_atom": 197, "magnetic_order": "none"}, "notes_on_the_results": {"notes": ["As cut, the slab has an electric field inside, from a polar cut or from charge that passes between its sides, and it wasn't relaxed. Another termination of this face needn't have one. Such a field tilts a slab's levels, and makes its energy depend on its thickness. So its figures are unreliable, and none is given as a value.", "The remaining notes are on the crystal's structure and ground state.", "Another structure of this formula, one from the Materials Project in space group Pna2_1, lies 20 meV per atom below the crystal."], "on_the_method": {"known_error": "None applies, since it gives no value."}}, "run_times": {"this_property": ["The learned potential PET-OMat, first guess at the structure, which DFT may not use (8 atoms): 8 s on 4 vCPUs (Intel Xeon).", "The learned potential PET-OMat, screening and relaxations of candidate slabs, 4 runs (at most 128 atoms): from 31 s (1 face) to 4.2 min (13 faces) on 16 vCPUs, summing to 6.7 min.", "r²SCAN relaxation in a fixed cell, 6 runs (cell with vacuum): from 9 s (24 atoms, 20 k-points, 5 steps) to 18 s (48 atoms, 12 k-points, 5 steps) on 16 vCPUs (AMD EPYC), summing to 88 s.", "r²SCAN single point, 10 runs: from 4 s (8 atoms, 160 k-points) to 40 s (32 atoms, 35 k-points, cell with vacuum) on 4 vCPUs, summing to 2.5 min.", "r²SCAN single point, 7 runs: from 11 s (32 atoms, 20 k-points, cell with vacuum) to 87 s (40 atoms, 170 k-points, cell with vacuum) on 16 vCPUs (AMD EPYC), summing to 3.0 min.", "r²SCAN single point with band energies, 3 runs (cell with vacuum): from 26 s (32 atoms, 35 k-points, bands at 37 k-points) to 35 s (48 atoms, 20 k-points, bands at 28 k-points) on 16 vCPUs (AMD EPYC), summing to 95 s.", "r²SCAN single point with band energies, 2 runs (8 atoms, bands at 1 k-point): 4 s (64 k-points) and 6 s (108 k-points) on 4 vCPUs.", "HSE06 single point with band energies (8 atoms, 64 k-points, bands at 2 k-points): 11 s on 16 vCPUs (AMD EPYC).", "HSE06 single point, 3 runs (cell with vacuum): from 49 s (24 atoms, 12 k-points) to 2.1 min (32 atoms, 9 k-points) on 16 vCPUs (AMD EPYC), summing to 5.0 min.", "Together these used 5.0 vCPU-hours.", "These runs were for 4 cuts of its faces together."]}}